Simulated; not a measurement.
{"formula": "Eu2Au3Al4Si2", "space_group": "Cmmm", "property": "electric field gradients and quadrupole couplings", "method": {"name": "r²SCAN", "program": "dft", "known_error": "These runs use the DFT code's usual PAW data, as the ground state did."}, "notes": ["The gradients are for atoms at rest. Vzz is the tensor's principal value of largest size. A coupling is the size of eQVzz/h, for the isotope's tabulated quadrupole moment Q (Stone, IAEA, INDC(NDS)-0833, 2021). A site's number counts its element's sites in the structure's order.", "Spin–orbit coupling is left out, which can move the gradients at and beside Eu and Au. In our tests it moved some heavy elements' by next to nothing, and Bi's in Bi₂Se₃ by over half.", "We haven't compared a gradient at Eu with measurement, so the known error doesn't cover it.", "The gradients are those of the magnetic state, whose order, uneven filling of the orbitals or slight distortion can give a site a gradient or an asymmetry that the structure's symmetry forbids. Where it makes a site's atoms differ, the largest is given. An NQR line leaves out the hyperfine field of that order, which would split it.", "The remaining notes are on the crystal's structure and ground state.", "r²SCAN puts Eu's filled 4f levels too high, which narrows the gap of a compound of divalent Eu or closes it, and its volume can be 5% too small.", "r²SCAN can choose the wrong magnetic order in a metal."], "caution": "Some of these results are doubtful; see the notes after them.", "values": {"sites": {"Eu": {"Vzz_1e21_V_per_m2": 4.96, "asymmetry": 0.07, "isotope": "151Eu", "quadrupole_coupling_size_MHz": 108, "highest_NQR_line_MHz": 32.5}, "Au1": {"Vzz_1e21_V_per_m2": 12.5, "asymmetry": 0.22, "Vzz_axis": "along b", "isotope": "197Au", "quadrupole_coupling_size_MHz": 165, "highest_NQR_line_MHz": 83.0}, "Au2": {"Vzz_1e21_V_per_m2": -14.8, "asymmetry": 0.41, "Vzz_axis": "along b (towards a neighbouring Si)", "isotope": "197Au", "quadrupole_coupling_size_MHz": 196, "highest_NQR_line_MHz": 101}, "Al1": {"Vzz_1e21_V_per_m2": 0.88, "asymmetry": 0.14, "isotope": "27Al", "quadrupole_coupling_size_MHz": 3.1, "highest_NQR_line_MHz": 0.927}, "Al2": {"Vzz_1e21_V_per_m2": 0.94, "asymmetry": 0.59, "isotope": "27Al", "quadrupole_coupling_size_MHz": 3.35, "highest_NQR_line_MHz": 0.948}, "Si": {"Vzz_1e21_V_per_m2": 2.92, "asymmetry": 0.23}}}, "structure": {"cell": {"a": 4.181, "b": 24.26, "c": 4.325}, "sites": [["Eu", "4i", 0, 0.1773, 0], ["Au", "2a", 0, 0, 0], ["Au", "4j", 0, 0.3773, 0.5], ["Al", "4i", 0, 0.4375, 0], ["Al", "4j", 0, 0.0603, 0.5], ["Si", "4j", 0, 0.2755, 0.5]], "relaxed_in": "r²SCAN", "starting_structure": "a calculated one, made by putting other elements into a structure from the Materials Project or the Crystallography Open Database and relaxing it with the learned potential PET-OMat"}, "ground_state": {"method": "r²SCAN", "program": "dft", "energy_above_hull_meV_per_atom": 0, "magnetic_order": "antiferromagnetic"}, "notes_on_the_results": {"notes": ["By Löwdin's projections in the DFT code, Au1's d orbitals hold 9.50 electrons, and dxy + dx²−y² − (dxz + dyz)/2 − dz² is −0.02, with z along the axis of Vzz; Au2's d orbitals hold 9.53 electrons, and dxy + dx²−y² − (dxz + dyz)/2 − dz² is +0.03, with z along the axis of Vzz. These counts move charge from anions to cations, so they compare only between sites with like neighbours, and to about 0.03 electron. A positive imbalance makes Vzz more positive, but uneven p orbitals, which aren't counted, often outweigh it.", "The gradient at Au1 and Au2 is less sure than the known error says. Those of linear gold(I) were 11 to 38% too small, and those of square-planar gold(III) up to 1.9 mm/s off, most of all where the measured one is near zero.", "At Eu, Al1, Al2 and Si, a coarser mesh of k-points may change the gradient by up to a quarter, or by 0.04 × 10²¹ V/m² where it is small.", "The remaining notes are on the crystal's structure and ground state.", "Spin–orbit coupling takes the ground state's density of states at the Fermi level from 0.50 to 0.63 per eV per atom."]}, "run_times": {"this_property": ["r²SCAN single point with electric field gradients (22 atoms, 484 k-points, spin-polarised): 4.0 min on 16 vCPUs (Intel Xeon).", "r²SCAN single point with electric field gradients on a coarser k-mesh as a check (22 atoms, 192 k-points, spin-polarised): 68 s on 16 vCPUs (Intel Xeon).", "r²SCAN single point (22 atoms, 240 k-points, spin-polarised): 3.8 min on 16 vCPUs (Intel Xeon).", "Together these used 2.4 vCPU-hours."]}}